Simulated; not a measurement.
{"formula": "Zr2TaRu5Si2", "space_group": "P4/mbm", "property": "dilute substitutional solute", "of": {"solute": "Ni"}, "method": {"name": "r²SCAN supercell, relaxed in a fixed cell and corrected for its strain", "program": "dft", "known_error": "In pure non-magnetic metals, plain r²SCAN missed 22 measured heats of solution by 0.13 eV on average and up to 0.5, 32 changes of volume by 0.6 Å³ and up to 3.8, with transition metals' the worst, and 18 bindings with a vacancy by 0.07 eV and up to 0.2, and all three heats at saturation were 0.3 to 0.7 eV too high; no compound was checked."}, "notes": ["One atom of Ni took the place of one of Ru or Si or Ta or Zr in a supercell of 60 atoms that repeats every 9.7 Å, and the atoms were relaxed in the fixed cell. Each of five unlike sites was calculated.", "An element's sites are numbered in the order in which the structure lists them.", "The values leave out spin–orbit coupling."], "caution": "Some of these results are doubtful; see the notes after them.", "structure": {"cell": {"a": 9.71, "c": 3.272}, "sites": [["Zr", "4g", 0.1734, 0.6734, 0], ["Ta", "2a", 0, 0, 0], ["Ru", "2c", 0, 0.5, 0.5], ["Ru", "8j", 0.0701, 0.2088, 0.5], ["Si", "4g", 0.3757, 0.8757, 0]], "relaxed_in": "r²SCAN", "starting_structure": "a calculated one from the Alexandria database"}, "values": {"replaces": "Ru", "site": ["Ru", "2c", 0, 0.5, 0.5], "heat_of_solution_from_its_element_eV": -0.1, "chemical_potential_of_the_replaced_atom_for_that_heat_from_its_element_eV": -0.37, "replaces_at_saturation": "Si", "heat_of_solution_at_saturation_eV": 0.13, "change_of_volume_Å3_per_solute_atom": -3.2, "solute_moment_μB": 0.4}, "ground_state": {"method": "r²SCAN", "program": "dft", "energy_above_hull_meV_per_atom": 0, "magnetic_order": "none"}, "notes_on_the_results": {"notes": ["Those differ slightly, which adds to the error of any difference between the runs, and can by itself fail a check.", "Its heat of solution on Ru1 is −0.10 eV, counted from ferromagnetic fcc Ni (space group Fm-3m), so dissolving it gives off heat. That is for the growth of the host that favours the solute most, with a chemical potential, counted from the element at 0 K, of −0.37 eV for Ru, in equilibrium with solid Ta₃Ru₅ (structure by analogy) and solid ZrRuSi (structure by analogy). The heat would be −0.04 eV on Si, 0.29 eV on Ru2, 0.74 eV on Ta and 1.34 eV on Zr, in the growth that favours each. So those differences needn't be site preferences. The Ni prefers the site of Ru1 to that of Si by 0.24 eV where the host is grown poorest in Ru, the site of Si to that of Ru1 by 0.20 eV where it is poorest in Si, the site of Si to that of Ru1 by 0.04 eV where it is poorest in Ta, and the site of Ru1 to that of Si by 0.51 eV where it is poorest in Zr. At saturation the heat on Si is 0.13 eV, with chemical potentials, counted from the elements at 0 K, of −0.17 eV for Ni and −1.73 eV for Si, in equilibrium with solid Ta₃Ru₅ (structure by analogy), solid Ta₂Ru₅Si (structure by analogy), solid Zr₃Ru₅Si₂ from Alexandria and solid Zr₆Ni₁₆Si₇ from the Materials Project. That heat depends on how stable solid Ta₃Ru₅, solid Ta₂Ru₅Si and solid Zr₃Ru₅Si₂ really are, for which only a predicted structure was used. The higher the heat at saturation, the less dissolves.", "With the Ni on Ru1, relaxing moves the nearest atoms: 4 Si by 0.07 Å inwards. The Ni stays on the site, and as nearest neighbours has 4 Si at 2.29 Å. By the cell's stress and the host's bulk modulus, each atom of Ni would shrink the crystal by 3.2 Å³, or 21% of a mean atom's volume. The Ni has a moment of 0.39 μB. A real solute's may fluctuate or be screened, which this calculation can't show, and its size and heat depend on it. The cell has a net moment of 2.96 μB, along the solute's. The host's largest moments, up to 0.18 μB, are on 4 Ru at 2.9 Å from the solute's site.", "On Si the Ni would change the volume by −0.6 Å³, has next to no moment, and has 6 Ru at 2.43 to 2.48 Å and 3 Zr at 2.66 to 2.73 Å. On Ru2 it would change the volume by −2.4 Å³, has a moment of 0.40 μB, and has 2 Si at 2.27 Å and 2 Ta at 2.61 Å. On Ta it would change the volume by −4.4 Å³, has a moment of 1.27 μB, and has 8 Ru at 2.72 Å and 2 Ta at 3.22 Å. On Zr it would change the volume by −4.5 Å³, ends 0.86 Å off the site, has next to no moment, and has 2 Si at 2.48 to 2.50 Å, 1 Ta at 2.63 Å and 4 Ru at 2.64 to 2.66 Å.", "No site between the atoms was calculated. Each cell was relaxed again after the Ni had been pushed 0.3 Å off its place, so that no symmetry could hold it. That lowered the cell's energy by 0.10 eV for the lone Ni on Ta and 0.17 eV for the lone Ni on Zr, and the results above are for those forms. A lower form may still have been missed. Zero-point motion and the entropy of vibrations are left out."]}, "run_times": {"this_property": ["Choice of a supercell: 4 s on 16 vCPUs (AMD EPYC).", "r²SCAN single point, 20 runs: from 8 s (20 atoms, 450 k-points) to 29 min (60 atoms, 150 k-points, spin-polarised) on 16 vCPUs, summing to 2.5 h.", "r²SCAN relaxation in a fixed cell, 29 runs (60 atoms, 3×3×3 k-mesh): from 12 s (4 steps) to 19 min (spin-polarised, 10 steps) on 16 vCPUs, summing to 2.3 h.", "r²SCAN single point, 2 runs (60 atoms, spin-polarised): 3.8 min (3×3×3 k-mesh) and 4.8 min (150 k-points) on 16 vCPUs.", "r²SCAN relaxation in a fixed cell (60 atoms, 3×3×3 k-mesh, spin-polarised, 7 steps): 3.5 min on 16 vCPUs (AMD EPYC).", "Together these used 80 vCPU-hours.", "Its runs, timed or not, include those on the perfect crystal, but not any shared ones behind its elements' energies and its competing phases."]}}